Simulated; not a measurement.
{"step": "cyclo[CCCHCH(O)CHCH]* → CCHCH(O)CHCHC*", "face": "Ru(10-15)", "about": "Part of a network of reactions for the thermal atomic layer deposition of Ru on itself. The slab was cut from the crystal at rev-vdW-DF2's lattice (a = 2.711, c = 4.276 Å), and is 7.2 Å thick, with its lowest 50% of atoms held. It has narrow (0001) terraces, between steps of both close-packed sorts. In rev-vdW-DF2's tests of this slab with Cl, CO and an adatom, a finer k-mesh than the energies' moved an energy of adsorption by up to 0.01 eV (0.6%), a wider cell (where the site was the same) by 0.01 eV (0.6%), and more held layers by 0.13 eV (7.0%), where the percentages are of those energies' mean size.", "method": "Plane-wave PAW DFT in our DFT code. rev-vdW-DF2 made the structures and vibrations, from starts that learned potentials proposed, and r²SCAN+rVV10, optB88-vdW and RPBE are single points on those structures. optB88-vdW is close kin to rev-vdW-DF2, so their agreement shows little, and RPBE has no dispersion, so it binds large fragments too weakly. A star marks what is adsorbed. Each fragment is alone in its cell on a clean face, where a film that grows is crowded and rough. Energies are electronic, with no zero-point energy unless they say so. The slab is Ru80, with its lowest 40 atoms held, in a cell of 1.35 nm² by 22.5 Å, with a dipole correction. Its k-mesh is 2×2 shifted for structures and 3×3 for energies, which are extrapolated from a Gaussian smearing of 0.2 eV. Each energy had a search for lower electronic states. rev-vdW-DF2's also tested for a magnet, and the other methods have spin only where it found one. Wavenumbers are with the slab held still, so by the reduced mass the stretch of a bond to one of its atoms is too low, by up to about half where that atom is much the lighter. Reactants and products are each at their lowest found, and apart, from runs that aren't among those timed here. Atoms count as bonded within 1.22 times the sum of their covalent radii plus 0.1 Å, and hollows of different stacking aren't told apart.", "search": "The learned potential PET-MAD began 18 scans and 40 guesses with the bonds half made, and refined the lowest, which it also tried at 24 other places. Another learned potential climbed from 32 copies of the lowest tops. DFT tried 1 of the lowest paths, and a lower one may exist. Moves between sites and conformers are taken to be faster than the step. One calculator jumped between all these structures, which is the likely cause of any warning on its trajectory's energy.", "known_errors": ["Against 15 barriers of small molecules on Ru, Rh, Ir and NiAl, derived from measurements (three are those of functionals that match molecular beams, one of them RPBE), the mean absolute error was 0.41 eV (46% of the mean size) in rev-vdW-DF2, 0.50 (55%) in r²SCAN+rVV10, 0.35 (39%) in optB88-vdW and 0.16 (18%) in RPBE. On average rev-vdW-DF2 put the 7 from the gas 0.56 eV (77%) too low, the 5 splittings on the surface 0.29 eV (31%) too low and the 3 recombinations 0.28 eV (22%) too high. In rev-vdW-DF2, 29 differences between them of over 0.2 eV (0.87 on average) were 58% off, and 86% had the right sign. So rev-vdW-DF2 missed our pass mark (0.2 eV and 25%, with differences under 50% off and 85% right in sign). RPBE met it. Trends between faces are barely tested. No measured case had a halogen, a precursor or a large ligand, or was on Mo or a silicide.", "A random 162 steps were searched again on PET-MAD alone, about three times as hard and from another seed. In rev-vdW-DF2 its top was over 0.1 eV lower (about 14% of a typical barrier) in 24, and that much higher in 11. Only 10 of the lower ones were converged saddles that lead to the products, and those were at most 0.5 eV lower.", "As a test of the program alone, VASP made r²SCAN+rVV10 single points on the same structures for 1099 steps of smaller fragments without spin. Its barriers differed from our DFT code's by a mean 0.004 eV (0.6% of their mean size), and by at most 0.03."], "outcome": "The top is a saddle that was converged on DFT's forces, with a negative curvature along its mode. DFT relaxations from its two sides gave the structures before and after it. Those could stop at 0.05 eV/Å, so either may be a shelf and no true minimum.", "top_above_the_reactants_eV": {"rev-vdW-DF2": 0.86, "r²SCAN+rVV10": 0.81, "optB88-vdW": 0.9, "RPBE": 0.86, "range": "0.09 eV, 10% of their mean size (0.09 eV without RPBE)"}, "reaction_energy_eV": {"rev-vdW-DF2": -0.1, "r²SCAN+rVV10": -0.15, "optB88-vdW": -0.12, "RPBE": -0.11, "range": "0.05 eV, 42% of their mean size (0.05 eV without RPBE)", "signs": "agree"}, "rates": {"about": "By transition-state theory, at kT/h over the highest in free energy of the top and the two sides, with no tunnelling, diffusion or count of equivalent paths. Where two fragments meet, a constant is per site, and is to be multiplied by both coverages. The adsorbate's atoms vibrate harmonically on a rigid slab, with imaginary modes and those under 50 cm⁻¹ raised to that, which understates the entropy of what is loosely bound.", "°C": [200, 300, 400], "forward": {"rev-vdW-DF2_zero_point_change_to_the_top_eV": -0.09, "rev-vdW-DF2_prefactor_over_the_top_at_300_°C_per_s": "8.7e+12", "log10_rate_constant_per_s": {"rev-vdW-DF2": [4.7, 6.2, 7.2], "r²SCAN+rVV10": [5.2, 6.6, 7.6], "optB88-vdW": [4.3, 5.9, 7.0], "RPBE": [4.7, 6.2, 7.3], "range": [0.9, 0.7, 0.6], "range_without_RPBE": [0.9, 0.7, 0.6]}}, "backward": {"rev-vdW-DF2_zero_point_change_to_the_top_eV": -0.04, "rev-vdW-DF2_prefactor_over_the_top_at_300_°C_per_s": "1.1e+13", "log10_rate_constant_per_s": {"rev-vdW-DF2": [3.2, 4.9, 6.2], "r²SCAN+rVV10": [3.1, 4.9, 6.2], "optB88-vdW": [2.6, 4.5, 5.8], "RPBE": [3.1, 4.9, 6.2], "range": [0.6, 0.4, 0.4], "range_without_RPBE": [0.6, 0.4, 0.4]}}}, "in_rev-vdW-DF2": {"apart": {"cyclo[CCCHCH(O)CHCH]*": "O to 2 Ru; C to 1 Ru (×3); C to 3 Ru; C to 2 Ru", "CCHCH(O)CHCHC*": "C to 3 Ru (×2); C to 1 Ru (×3); O to 2 Ru"}, "along_the_path": {"before": {"eV_against_the_top_on_the_structures_mesh": -0.51, "parting_C6–C7_Å": 1.44, "bonded": "O to 2 Ru; C to 1 Ru (×2); C to 3 Ru (×2); C to 2 Ru"}, "top": {"eV_against_the_top_on_the_structures_mesh": 0.0, "parting_C6–C7_Å": 1.95, "bonded": "O to 2 Ru; C to 1 Ru (×3); C to 2 Ru; C to 3 Ru"}, "after": {"eV_against_the_top_on_the_structures_mesh": -1.0, "parting_C6–C7_Å": 2.77, "bonded": "O to 2 Ru; C to 1 Ru (×3); C to 3 Ru (×2)"}}, "at_the_top": {"bonds_to_the_slab_Å": {"O1–Ru(s)": [2.03, 2.2], "C4–Ru(s)": [2.3], "C6–Ru(s)": [1.91, 2.04], "C7–Ru(s)": [2.04, 2.09, 2.15], "C8–Ru(s)": [2.27], "C10–Ru(s)": [2.1]}, "own_bonds_Å": {"O1–C2": 1.45, "C2–C4": 1.52, "C4–C6": 1.39, "C7–C8": 1.46, "C2–C10": 1.54, "C8–C10": 1.47}, "bader_charge_e": -1.53, "bader_charges_e": {"O1": -0.95, "C2": 0.48, "C4": -0.06, "C6": -0.41, "C7": -0.43, "C8": -0.15, "C10": -0.15}, "work_function_eV": {"clean": 4.87, "with_it": 4.43}, "d_band_centre_of_the_bonded_atoms_when_clean_eV": -1.47, "largest_move_of_a_slab_atom_Å": 0.17, "wavenumbers_cm-1": "363i 165 239 252 304 332 344 356 382 470 490 503 544 594 720 729 769 781 853 898 963 1066 1115 1180 1221 1262 1284 1308 1397 2825 2918 2998 3026", "structure_Å": "O1 0.00 0.00 0.74; C2 -0.23 -1.14 1.62; H3 -0.22 -0.69 2.63; C4 -1.62 -1.70 1.39; H5 -2.34 -1.52 2.19; C6 -1.83 -2.81 0.57; C7 -0.28 -3.86 0.03; C8 0.68 -3.58 1.09; H9 1.01 -4.42 1.75; C10 0.87 -2.22 1.60; H11 1.50 -2.17 2.49; Ru(s) -0.54 0.13 -1.39; Ru(s) 1.78 0.36 -0.15; Ru(s) -2.60 -1.39 -0.67; Ru(s) -2.30 -4.24 -0.61; Ru(s) 0.08 -5.28 -1.46; Ru(s) -0.21 -2.52 -1.51; Ru(s) 2.10 -2.29 -0.10"}}, "run_times": ["a search for a fragment's poses with the learned potential PET-MAD (91 atoms): 646 s on 16 vCPUs (AMD EPYC).", "a search for a step's saddles with the learned potential PET-MAD (91 atoms): 958 s on 16 vCPUs (AMD EPYC).", "rev-vdW-DF2 search for a saddle and its ends in our DFT code, with the learned potential PET-MAD choosing the steps (91 atoms): 456 s on 16 vCPUs (AMD EPYC).", "rev-vdW-DF2 relaxation of a slab in our DFT code (80 atoms): 45 s on 16 vCPUs (AMD EPYC).", "rev-vdW-DF2 single point on a slab in our DFT code, with a search for lower electronic states, 3 runs (80 to 91 atoms): 29 to 1,005 s each on 16 vCPUs (AMD EPYC, Intel Xeon).", "r²SCAN+rVV10 single point on a slab in our DFT code, with a search for lower electronic states, 2 runs (80 to 91 atoms): 156 to 667 s each on 16 vCPUs (AMD EPYC, Intel Xeon).", "optB88-vdW single point on a slab in our DFT code, with a search for lower electronic states, 2 runs (80 to 91 atoms): 54 to 71 s each on 16 vCPUs (AMD EPYC).", "RPBE single point on a slab in our DFT code, with a search for lower electronic states, 2 runs (80 to 91 atoms): 37 to 69 s each on 16 vCPUs (AMD EPYC, Intel Xeon).", "searches for saddles and their ends with a learned potential, and not DFT (91 atoms): 22 s on one shared H100.", "rev-vdW-DF2 force constants of an adsorbate by finite differences in our DFT code, 2 runs (91 atoms): 743 to 2,059 s each on 16 vCPUs (AMD EPYC, Intel Xeon)."]}